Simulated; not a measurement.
{"molecule": "Mg(SH)", "what": "The cross section and rate for the ionisation of (sulfanyl)magnesium by electrons, with its polarisability, in the gas", "formula": "HMgS", "ligands": {"SH": "sulfanyl"}, "about": "Each species is calculated as one molecule in vacuum, in its lowest form found. Molecules are chosen to fill series, and some have never been made.", "series": ["The ions of M(SH), in the gas", "The ions of MgX, in the gas"], "method": {"structure": "The lowest form found of the neutral, a doublet, from starts that the learned potential OrbMol-v2 proposed. It was relaxed in ωB97X-D3(BJ), in PySCF.", "cross_section": "The binary-encounter-Bethe (BEB) model of Kim and Rudd (Phys. Rev. A 50, 3954), a formula with no fitted constant, on the binding and kinetic energies of Hartree–Fock orbitals from PySCF 2.15.1. Those are in def2-TZVP. The level with the largest share (96%) of the orbital that ωB97X-D3(BJ)'s ion lacks is moved to ωB97M-V's vertical ionisation energy, as is any that lies above that, and the others keep Hartree–Fock's energies, which are often too deep. The rates depend strongly on those levels, so they're rougher than the peak. It's the total over all the ions that a collision gives, but leaves out excitation followed by autoionisation. Orbitals of like energies are listed together. Atoms beyond Ne have that basis uncontracted, and SBKJC core potentials, after Huo and Kim (Chem. Phys. Lett. 319, 576). Ionisation from those cores is left out.", "on_G₀W₀'s_levels": "The same sum, on ωB97X-D3(BJ)'s orbitals in that basis, with their binding energies from PySCF's G₀W₀ (density-fitted, by analytic continuation), and with no level moved. Each estimates a band of the photoelectron spectrum, without spin–orbit coupling, though beyond about 20 eV a real band often breaks up into satellites. Levels that DFT puts deeper than 40 eV only keep DFT's energies, and are marked so. A level's make-up is Löwdin's, in the free atoms' orbitals. Each spin has levels of its own, which only roughly stand for the ion's multiplets.", "dipole_and_polarisability": "ωB97M-V without its VV10 term, in PySCF, with all electrons in x2c-TZVPPall and diffuse functions. The polarisability is the electronic part alone, from the dipole in small static fields."}, "checks_against_measurements": ["On 13 measured peak cross sections of main-group molecules (etchants, CO2 and halides of Si, Ga, Ge and Sn), BEB on Hartree–Fock's levels is off by a mean of 1.54 Å² (20.6%), and it misses the limits that were set beforehand (20% in values, 50% in their differences, and 85% of those with the right sign). Its mean signed error is -9.8%, and its largest is 3.71 Å². Its differences between related molecules are 38% off, and 10 of the 11 that are clearly not zero have the right sign. On those 13, BEB on G₀W₀'s levels is off by 22.7%, and misses the limits too. On 7 more (alcohols, oxides of nitrogen and C2H2), which are too few to judge, the two are off by 12.5% and 20.6%, or 16.1% and 19.5% with a rough value for SiMe4.", "The rates, and the cross sections away from the peak, aren't checked.", "On 240 measured photoelectron bands up to 20 eV, of 50 small closed-shell molecules with no metal (matched in order), G₀W₀ is off by a mean of 0.24 eV (1.6%) and at most 1.0 eV, which passes the limit of 3% that was set beforehand. On 58 measured first bands of closed shells, many with heavy atoms, G₀W₀ is off by a mean of 0.15 eV (1.3%) and at most 0.5 eV, which passes the limit of 3% that was set beforehand. Radicals' aren't checked.", "On 16 measured polarisabilities (of hydrides, halides, three metallocenes and OsO4), ωB97M-V is off by a mean of 0.31 Å³ (3.6%), which passes the limit of 6% that was set beforehand, as do its trends. It had no case like this one, so this counts as unchecked."], "vertical_ionisation_energy_eV": {"ωB97M-V": 7.21, "PBE0-D3(BJ)": 7.39, "r²SCAN-D4": 7.39, "B2GP-PLYP-D3(BJ)": 7.3, "CCSD(T)": 7.29}, "Hartree–Fock_orbitals_[binding_eV,kinetic_eV,electrons]": [[7.5, 6.8, 1, "moved to the ionisation energy"], [9.5, 16.4, 2], [10.4, 15.5, 1], [11.1, 14.7, 1], [13.8, 17.7, 2], [24.7, 11.6, 2]], "BEB_cross_section_Å²": {"8 eV": 0.242, "10 eV": 0.944, "12 eV": 2.04, "15 eV": 3.62, "20 eV": 5.59, "30 eV": 7.44, "50 eV": 8.17, "70 eV": 7.8, "100 eV": 6.97, "200 eV": 4.92, "500 eV": 2.64, "1000 eV": 1.54}, "its_peak": {"eV": 48, "Å²": 8.17}, "BEB_rate_coefficient_for_Maxwellian_electrons_m³_per_s": {"kT = 2 eV": {"value": 1.1e-15, "with_the_methods'_highest_and_lowest_ionisation_energies": [1e-15, 1.1e-15]}, "kT = 3 eV": {"value": 5.7e-15, "with_the_methods'_highest_and_lowest_ionisation_energies": [5.3e-15, 5.7e-15]}, "kT = 5 eV": {"value": 2.4e-14, "with_the_methods'_highest_and_lowest_ionisation_energies": [2.3e-14, 2.4e-14]}, "kT = 10 eV": {"value": 8.7e-14, "with_the_methods'_highest_and_lowest_ionisation_energies": [8.5e-14, 8.7e-14]}}, "on_G₀W₀'s_levels": {"G₀W₀_levels_[binding_eV,kinetic_eV,electrons,make-up]": [[7.5, 7.4, 1, "67% Mg 3s, 20% S 3p"], [9.2, 16.6, 2, "98% S 3p"], [10.2, 15.3, 1, "84% S 3p"], [10.7, 14.5, 1, "77% S 3p"], [13.3, 17.7, 2, "59% S 3p, 26% H 1s"], [21.3, 11.7, 2, "75% S 3s, 20% H 1s"]], "BEB_cross_section_Å²": {"8 eV": 0.127, "10 eV": 0.833, "12 eV": 2.0, "15 eV": 3.67, "20 eV": 5.69, "30 eV": 7.72, "50 eV": 8.49, "70 eV": 8.11, "100 eV": 7.24, "200 eV": 5.1, "500 eV": 2.74, "1000 eV": 1.6}, "its_peak": {"eV": 48, "Å²": 8.5}, "BEB_rate_coefficient_for_Maxwellian_electrons_m³_per_s": {"kT = 2 eV": 1e-15, "kT = 3 eV": 5.4e-15, "kT = 5 eV": 2.4e-14, "kT = 10 eV": 8.9e-14}, "agreement": "Its first level, at 7.52 eV, is 4% above ωB97M-V's vertical ionisation energy. Its peak is 4% above that on Hartree–Fock's levels, and its rate at kT = 3 eV is 4% below theirs."}, "in_ωB97M-V": {"dipole_moment_D": 3.01, "mean_polarisability_Å³": 11.3}, "atoms_in_ωB97X-D3(BJ)_Å": "Mg 0.000 0.000 0.000; S -0.344 0.204 2.272; H -0.485 -1.123 2.420", "run_times": ["ωB97X-D3(BJ) relaxations of a neutral species, with its vibrations, and its single points in four functionals and with spin–orbit coupling, and its ions at that structure, its Hartree–Fock orbitals and its dipole in small fields, in PySCF (3 atoms): 74 s on 4 vCPUs (Intel Xeon).", "ωB97X-D3(BJ) single points of a neutral and its cation, with the neutral's Hartree–Fock orbitals and G0W0 levels, in PySCF (3 atoms): 14 s on 4 vCPUs (AMD EPYC)."]}